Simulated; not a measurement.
{"formula": "AgZn7Al12", "space_group": "R-3", "property": "orbital make-up of the electronic states", "method": {"name": "r²SCAN, with Löwdin's projections of the states", "program": "our DFT code", "known_error": "In our tests on 61 crystals, our DFT code and VASP agreed within 0.05 eV on a centre and 1 point on a share nine times in ten, but another choice of orbitals often changes a share by 10 to 60% of itself, and typically moves a centre by 0.1 eV, or by 0.3 for an early metal's d and 0.7 for a metal's p."}, "notes": ["Our DFT code projects the states on free atoms' orbitals, made orthogonal by Löwdin's method, and our own script averages over energy, so counts and shares are approximate.", "A shell's centre is the mean energy of the middle 80% of its filled states, over all its element's atoms, and its marks are the means around their 10% and 90% points. Its count includes its share of the bonds, so a formally empty shell has one too.", "In our tests against measurement (in arXiv:1505.05245 and arXiv:2007.11150), r²SCAN put the d states of Zn and Cd 1.6 to 3.2 eV too high.", "Energies are from the Fermi level, and states are counted down to −12 eV, or −17 for Zn 3d and Al 3p. A shell may have gaps between its marks, so its centre is a mean and needn't be a level. Weight in a distant band can pull a mark far out, and the centre too.", "Densities of states are of both spins, and are converged to about 5%, except beside narrow peaks and in dips. Those at the Fermi level are averaged over about 0.1 eV, so beside a steep edge they take in its tail."], "caution": "Some of these results are doubtful; see the notes after them.", "structure": {"cell": {"a": 11.673, "c": 8.219}, "sites": [["Ag", "3a", 0, 0, 0], ["Zn", "3b", 0, 0, 0.5], ["Zn", "18f", 0.0605, 0.2427, 0.9111], ["Al", "18f", 0.054, 0.2182, 0.2455], ["Al", "18f", 0.0546, 0.2425, 0.5806]], "relaxed_in": "r²SCAN", "starting_structure": "a calculated one from the Alexandria database"}, "values": {"filled_shells": {"Ag 4d": {"electrons_per_atom": 9.8, "centre_eV": -5.69, "lower_mark_eV": -7.1, "upper_mark_eV": -4.5}, "Zn 3d": {"electrons_per_atom": 9.9, "centre_eV": -8.04, "lower_mark_eV": -8.4, "upper_mark_eV": -7.6}, "Al 3p": {"electrons_per_atom": 2.4, "centre_eV": -4.37, "lower_mark_eV": -8.8, "upper_mark_eV": -0.9}}, "states_at_the_fermi_level_per_eV_per_atom": 0.39, "mean_states_per_eV_per_atom_in_ranges_from_the_fermi_level": {"−1.5 to 0 eV": 0.33, "−0.3 to 0 eV": 0.36, "0 to 0.3 eV": 0.37, "0 to 1.5 eV": 0.37}, "shares_at_the_fermi_level_percent": {"Al 3p": 50, "Zn 3d": 1, "Ag 4d": 1, "the rest": 48}, "states_at_the_fermi_level_per_eV_per_atom_of_its_element": {"Ag 4d": 0.066, "Zn 3d": 0.016, "Al 3p": 0.32}}, "ground_state": {"method": "r²SCAN", "program": "our DFT code", "energy_above_hull_meV_per_atom": 117, "magnetic_order": "none"}, "notes_on_the_results": {"notes": ["Within 1.5 eV of the Fermi level the density of states, per eV and atom and averaged over about 0.1 eV, is highest (0.39) at the Fermi level. Within 1.5 eV of the Fermi level it is lowest (0.31) at −0.55 eV.", "The rest of the states lies in shells that aren't named, such as most elements' outer s, or in no orbital, as between the atoms. At the Fermi level it is so large that the named shells are a poor description. Most metals' empty p shells aren't projected on, so their neighbours' counts and shares take in part of that weight."]}, "run_times": {"this_property": ["Our DFT code, r²SCAN single point with density of states (20 atoms, 6×6×6 k-mesh, 11×11×11 k-mesh for the density of states): 74 s on 16 vCPUs (Intel Xeon)."]}}